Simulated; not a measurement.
{"formula": "CuAlS2", "space_group": "I-42d", "property": "formation and cohesive energy", "units": {"formation energy": "eV per atom", "cohesive energy": "eV per atom"}, "notes": ["The measured volume is a single paper's, mostly at room temperature, and other papers' can differ from it by 1 or 2%.", "These energies are for 0 K, without zero-point motion, and without spin–orbit coupling unless their method names it.", "The starting structure is a measured one from the Crystallography Open Database, with 8 atoms in the primitive cell.", "A method without structure_from relaxed the crystal itself. Its time sums all of its runs on this crystal, with any search of magnetic orders. A method with structure_from starts from that ground state, whose runs its time leaves out, and so does one with relaxed_again_from, which then relaxes the crystal by its own method. Runs on elements and free atoms, which many crystals share, are mostly left out too. Machines differ, so like runs' times can differ severalfold. K-points are counted before symmetry."], "calculated": {"the local density approximation": [{"method": "LDA", "program": "our DFT code", "notes": ["Its PAW files were made for PBE, and in tests two programs' LDA formation energies typically differed by 0.01 eV per atom, and by 0.02 in oxides."], "values": {"formation energy": -0.879}, "volume_above_measured_percent": -5.5, "vCPU_hours": 0.021, "longest_run": "Our DFT code, LDA relaxation (8 atoms, 75 k-points, 5 steps): 6 s on 4 vCPUs (AMD EPYC)"}], "GGAs": [{"method": "BLYP", "program": "our DFT code", "values": {"formation energy": -0.954}, "volume_above_measured_percent": 6.3, "vCPU_hours": 0.029, "longest_run": "Our DFT code, BLYP relaxation (8 atoms, 75 k-points, 6 steps): 8 s on 4 vCPUs (AMD EPYC)"}, {"method": "PBE", "program": "VASP 6.6.1", "values": {"formation energy": -0.817}, "volume_above_measured_percent": 1.0}, {"method": "PBE", "program": "our DFT code", "values": {"formation energy": -0.818}, "volume_above_measured_percent": 1.1, "vCPU_hours": 0.021, "longest_run": "Our DFT code, PBE relaxation (8 atoms, 75 k-points, 5 steps): 6 s on 4 vCPUs (AMD EPYC)"}, {"method": "PBEsol", "program": "our DFT code", "values": {"formation energy": -0.831}, "volume_above_measured_percent": -2.8, "vCPU_hours": 0.023, "longest_run": "Our DFT code, PBEsol relaxation (8 atoms, 75 k-points, 5 steps): 6 s on 4 vCPUs (AMD EPYC)"}, {"method": "PBEsol", "program": "VASP 6.6.1", "values": {"formation energy": -0.83}, "volume_above_measured_percent": -2.7}, {"method": "revPBE", "program": "our DFT code", "values": {"formation energy": -0.765}, "volume_above_measured_percent": 3.4, "vCPU_hours": 0.033, "longest_run": "Our DFT code, revPBE single point with band energies (8 atoms, 75 k-points, bands at 61 k-points): 11 s on 4 vCPUs (Intel Xeon)"}, {"method": "RPBE", "program": "our DFT code", "values": {"formation energy": -0.759}, "volume_above_measured_percent": 4.3, "vCPU_hours": 0.027, "longest_run": "Our DFT code, RPBE relaxation (8 atoms, 75 k-points, 6 steps): 9 s on 4 vCPUs (AMD EPYC)"}], "GGAs with dispersion forces": [{"method": "BEEF-vdW", "program": "VASP 6.6.1", "values": {"formation energy": -0.842}, "volume_above_measured_percent": 2.7}, {"method": "optB86b-vdW", "program": "VASP 6.6.1", "values": {"formation energy": -0.878}, "volume_above_measured_percent": -0.5}, {"method": "optB88-vdW", "program": "VASP 6.6.1", "values": {"formation energy": -0.944}, "volume_above_measured_percent": 1.0}, {"method": "PBE+D3", "program": "our DFT code", "values": {"formation energy": -0.818}, "volume_above_measured_percent": -2.6, "vCPU_hours": 0.022, "longest_run": "Our DFT code, PBE+D3 relaxation (8 atoms, 75 k-points, 5 steps): 6 s on 4 vCPUs (AMD EPYC)"}, {"method": "rev-vdW-DF2", "program": "VASP 6.6.1", "values": {"formation energy": -0.889}, "volume_above_measured_percent": -0.2}, {"method": "revPBE+D3", "program": "our DFT code", "values": {"formation energy": -0.787}, "volume_above_measured_percent": -4.1, "vCPU_hours": 0.037, "longest_run": "Our DFT code, revPBE+D3 single point with band energies (8 atoms, 75 k-points, bands at 55 k-points): 10 s on 4 vCPUs (Intel Xeon)"}, {"method": "rVV10", "program": "VASP 6.6.1", "values": {"formation energy": -0.882}, "volume_above_measured_percent": 2.3}, {"method": "vdW-DF-cx", "program": "VASP 6.6.1", "values": {"formation energy": -0.855}, "volume_above_measured_percent": -1.6}, {"method": "vdW-DF2", "program": "VASP 6.6.1", "values": {"formation energy": -1.015}, "volume_above_measured_percent": 8.4}, {"method": "vdW-DF3-opt2", "program": "VASP 6.6.1", "values": {"formation energy": -0.891}, "volume_above_measured_percent": -0.7}], "meta-GGAs": [{"method": "LAK", "program": "VASP 6.6.1", "values": {"formation energy": -1.006}, "volume_above_measured_percent": 2.6}, {"method": "MS2", "program": "VASP 6.6.1", "values": {"formation energy": -0.859}, "volume_above_measured_percent": -1.4}, {"method": "OFR2", "program": "VASP 6.6.1", "notes": ["In our tests this functional took one or more elements, which it isn't run on, to energies that seem too low by over 0.1 eV per atom. A compound could do the same."], "values": {"formation energy": -0.866}, "volume_above_measured_percent": -2.3}, {"method": "revTPSS", "program": "VASP 6.6.1", "notes": ["In our tests this functional took one or more elements, which it isn't run on, to energies that seem too low by over 0.1 eV per atom. A compound could do the same."], "values": {"formation energy": -0.743}, "volume_above_measured_percent": -0.9}, {"method": "r²SCAN", "program": "our DFT code", "values": {"formation energy": -0.971, "cohesive energy": 4.32}, "volume_above_measured_percent": -1.2, "vCPU_hours": 0.068, "longest_run": "Our DFT code, r²SCAN single point (8 atoms, 75 k-points, spin-polarised): 14 s on 4 vCPUs (Intel Xeon)"}, {"method": "r²SCAN", "program": "VASP 6.6.1", "values": {"formation energy": -0.979, "cohesive energy": 4.32}, "volume_above_measured_percent": -1.3}, {"method": "r²SCAN", "program": "ABINIT 10.8.3", "values": {"formation energy": -0.975}, "volume_above_measured_percent": -1.1}, {"method": "r²SCAN+D3", "program": "our DFT code", "values": {"formation energy": -0.962}, "volume_above_measured_percent": -2.7, "vCPU_hours": 0.04, "longest_run": "Our DFT code, r²SCAN+D3 relaxation (8 atoms, 75 k-points, 4 steps): 10 s on 4 vCPUs (AMD EPYC)"}, {"method": "r²SCAN+D4", "program": "our DFT code", "values": {"formation energy": -0.972}, "volume_above_measured_percent": -2.3, "vCPU_hours": 0.037, "longest_run": "Our DFT code, r²SCAN+D4 single point (8 atoms, 75 k-points, spin-polarised): 9 s on 4 vCPUs (AMD EPYC)"}, {"method": "r²SCAN+rVV10", "program": "our DFT code", "values": {"formation energy": -0.968, "cohesive energy": 4.48}, "volume_above_measured_percent": -2.1, "vCPU_hours": 0.11, "longest_run": "Our DFT code, r²SCAN+rVV10 relaxation (8 atoms, 75 k-points, 4 steps): 36 s on 4 vCPUs (AMD EPYC)"}, {"method": "r²SCAN-L", "program": "VASP 6.6.1", "notes": ["In our tests this functional took one or more elements, which it isn't run on, to energies that seem too low by over 0.1 eV per atom. A compound could do the same."], "values": {"formation energy": -0.931}, "volume_above_measured_percent": -1.1}, {"method": "SCAN", "program": "VASP 6.6.1", "values": {"formation energy": -0.978}, "volume_above_measured_percent": -1.8}], "hybrid functionals": [{"method": "B3LYP", "program": "our DFT code", "values": {"formation energy": -1.108}, "volume_above_measured_percent": 4.6, "vCPU_hours": 0.41, "longest_run": "Our DFT code, B3LYP relaxation (8 atoms, 32 k-points, 5 steps): 56 s on 16 vCPUs (AMD EPYC)"}, {"method": "HSE06", "program": "our DFT code", "values": {"formation energy": -0.987}, "volume_above_measured_percent": 0.5, "vCPU_hours": 0.38, "longest_run": "Our DFT code, HSE06 relaxation (8 atoms, 32 k-points, 4 steps): 46 s on 16 vCPUs (AMD EPYC)"}, {"method": "HSE06+D3", "program": "our DFT code", "values": {"formation energy": -0.967}, "volume_above_measured_percent": -3.4, "vCPU_hours": 0.41, "longest_run": "Our DFT code, r²SCAN+rVV10 relaxation (8 atoms, 75 k-points, 4 steps): 36 s on 4 vCPUs (AMD EPYC)"}, {"method": "HSEsol", "program": "our DFT code", "values": {"formation energy": -1.002}, "volume_above_measured_percent": -2.3, "vCPU_hours": 0.38, "longest_run": "Our DFT code, HSEsol relaxation (8 atoms, 32 k-points, 4 steps): 44 s on 16 vCPUs (AMD EPYC)"}, {"method": "PBE0", "program": "our DFT code", "values": {"formation energy": -1.001}, "volume_above_measured_percent": 0.4, "vCPU_hours": 0.41, "longest_run": "Our DFT code, PBE0 relaxation (8 atoms, 32 k-points, 4 steps): 52 s on 16 vCPUs (Intel Xeon)"}, {"method": "r²SCAN0", "program": "our DFT code", "values": {"formation energy": -1.098}, "volume_above_measured_percent": -0.6, "vCPU_hours": 0.87, "longest_run": "Our DFT code, r²SCAN0 relaxation (8 atoms, 32 k-points, 4 steps): 2.5 min on 16 vCPUs (Intel Xeon)"}, {"method": "r²SCANh", "program": "our DFT code", "values": {"formation energy": -1.024}, "volume_above_measured_percent": -0.9, "vCPU_hours": 0.41, "longest_run": "Our DFT code, r²SCANh relaxation (8 atoms, 32 k-points, 4 steps): 65 s on 16 vCPUs (AMD EPYC)"}]}, "without_a_value": [{"methods": ["AM05 in VASP"], "why": "It ran, and gave no value of this that we count. Its report says: Elemental S couldn't be calculated in AM05, so there is no formation energy."}]}